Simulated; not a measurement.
{"formula": "Al2O3", "space_group": "Pna2_1", "property": "large polarons", "method": {"name": "r²SCAN, by Fröhlich's model and Feynman's solution of it, from the band masses, the Born charges and the vibrations at Γ", "program": "dft", "known_error": "In our tests on six simple semiconductors and halides, the electrons' coupling lay within 20% of the value that follows from measurements in five (listed by Devreese, arXiv:cond-mat/0004497) and was half of it in CuCl (whose measured phonon we took from memory), and holes, edges of d or f bands and compounds of Pb, Bi or Po weren't tested."}, "notes": ["Masses are in electron masses, at the polar phonons' energy from each band edge, and α is the Fröhlich coupling. The model leaves out short-range forces, which can trap a carrier whatever its α.", "The remaining notes are on the crystal's structure and ground state.", "A real form can lie above another if it is made at high pressure or temperature. DFT can also misrank two forms, as r²SCAN puts rutile above anatase, and hcp Co above bcc.", "The gap in r²SCAN is typically 20 to 30% too narrow, by our tests."], "structure": {"cell": {"a": 4.837, "b": 8.311, "c": 8.937}, "sites": [["Al", "4a", 0.1733, 0.0305, 0], ["Al", "4a", 0.1838, 0.66, 0.0098], ["Al", "4a", 0.1862, 0.346, 0.788], ["Al", "4a", 0.1771, 0.3476, 0.2007], ["O", "4a", 0.0206, 0.8243, 0.1288], ["O", "4a", 0.0214, 0.4881, 0.6353], ["O", "4a", 0.0186, 0.1685, 0.1411], ["O", "4a", 0.1566, 0.6686, 0.3742], ["O", "4a", 0.1568, 0.999, 0.4053], ["O", "4a", 0.1566, 0.3388, 0.3996]], "relaxed_in": "r²SCAN", "starting_structure": "a measured one from the Crystallography Open Database"}, "values": {"electron_frohlich_coupling": 1.92, "electron_polaron_binding_meV": 177, "electron_polaron_mass_m_e": 0.58, "hole_frohlich_coupling": 8.88, "hole_polaron_binding_meV": null, "hole_polaron_mass_m_e": null, "mean_longitudinal_polar_phonon_meV": 90}, "ground_state": {"method": "r²SCAN", "program": "dft", "energy_above_hull_meV_per_atom": 24, "magnetic_order": "none"}, "notes_on_the_results": {"notes": ["ε∞ is 3.03 and ε₀ is 11.3, and 1/ε∞ − 1/ε₀, as a mean over directions, is 0.242. The longitudinal polar modes that screen most lie between 47 and 118 meV.", "Electrons, at Γ: the conductivity mass is 0.40, and α uses ⟨√m⟩² = 0.39. Summed over the polar modes, α is 1.92, and with a mean phonon of 90 meV the length √(ħ/2mω) is 10.4 Å. The polaron is bound by 177 meV, and its mass is 0.58.", "Holes, at Γ: the conductivity mass is 13, and α uses ⟨√m⟩² = 8.5, over 3 bands. Summed over the polar modes, α is 8.88, and with a mean phonon of 90 meV the length √(ħ/2mω) is 2.2 Å. The polaron is bound by 1010 meV, and its mass is 800. The bands' mixing, which is left out, would make the polaron heavier. By direction and band, the masses run from about 1.5 to 54 or more, so one mass stands for them only roughly. The polaron's binding and mass count as no value, since so strongly coupled a carrier may well trap itself and hop, which a large polaron's model doesn't describe. Many carriers would lie further from the edge than the band was followed, so the conductivity mass and the polaron's mass are rough.", "Each band within 0.12 eV of an edge is calculated out to 0.4 Å⁻¹ from it, and interpolated smoothly between the calculated directions. The conductivity mass is from the carriers' mean squared speed in those bands, by Boltzmann's weights. Their kT is set to two fifths of the phonons' energy, so that a parabolic band's current would be carried at that energy.", "For the coupling and the range of masses, a band is taken as a parabola in each direction, which understates α and the polaron's mass where it flattens further out. Where it doesn't reach the phonons' energy, the parabola is fitted where it comes nearest to that, and is rough. In the coupling, a split-off band counts by its Boltzmann factor at 300 K, or is left out if it's over 0.04 eV away and flat in some direction. A polaron's mass is the conductivity mass times the factor that Feynman's whole solution gives for the ellipsoid that best fits its band.", "The remaining notes are on the crystal's structure and ground state.", "The crystal lies 24 meV per atom above another structure of this formula, a measured one (COD 2300448) in space group R-3c."]}, "run_times": {"this_property": ["r²SCAN DFPT Γ-point phonons, permittivity and Born charges with their ground state (40 atoms, 24 k-points, 96-point k-mesh for the field's response in a reduced basis): 6.7 min on 16 vCPUs (AMD EPYC).", "r²SCAN single point with band energies (40 atoms, 24 k-points, bands at 56 k-points): 24 s on 16 vCPUs (Intel Xeon).", "Together these used 1.9 vCPU-hours."]}}